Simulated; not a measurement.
{"formula": "TiVO3", "space_group": "R-3", "property": "vacancy", "of": {"defect": "V vacancy", "charge": 0}, "method": {"name": "r²SCAN+U (U = 1.4 eV on Ti and 1 eV on V) supercell, relaxed in a fixed cell", "program": "dft", "known_error": ""}, "notes": ["It is in an antiferromagnetic supercell of 80 atoms that repeats every 10.2 Å.", "With a U, the energy of elemental V has a shift that is fitted to measured formation enthalpies.", "In the compound the chemical potential of V is at most its element's, and wherever it is lower, the vacancy costs less by as much.", "Only the neutral defect was calculated, though in a crystal with a gap a charged one may cost less.", "The remaining notes are on the crystal's structure and ground state.", "In our tests on oxides, the gap in r²SCAN with a U missed measured ones by 0.5 eV on average, and was about as often too wide as too narrow.", "r²SCAN+U can choose the wrong magnetic order, or give one to a crystal that really has none."], "structure": {"cell": {"a": 5.081, "c": 14.081}, "sites": [["Ti", "6c", 0, 0, 0.1466], ["V", "6c", 0, 0, 0.3465], ["O", "18f", 0.0177, 0.3162, 0.7542]], "relaxed_in": "r²SCAN+U (U = 1.4 eV on Ti and 1 eV on V)", "starting_structure": "a calculated one from the Materials Project"}, "values": {"formation_energy_with_its_atom_put_in_its_element_eV": 2.17, "element_as": "V's fitted energy", "change_of_net_moment_muB": 1.0}, "ground_state": {"method": "r²SCAN+U", "program": "dft", "energy_above_hull_meV_per_atom": 0, "magnetic_order": "antiferromagnetic"}, "notes_on_the_results": {"notes": ["Relaxing moves the nearest atoms: 6 O by 0.11 Å outwards on average.", "The crystal's gap in r²SCAN+U is 1.04 eV, and the vacancy leaves 2.0 empty states in it, about 0.4 eV above the valence band. Further empty levels lie down to about 0.1 eV under the conduction band.", "If V's charge in the crystal is +2, as was assumed, its vacancy leaves two holes. A U can hold them on single atoms, so relaxations were started with them on chosen atoms, and with none chosen. In the lowest, they go mainly to 2 V at 3.0 Å from the empty site. The moment within those atoms' spheres is 1.5 μB, against 2.1 in the crystal. Of the three starts, one ended in that state. The start on 1 V at 3.0 Å and 1 V at 4.3 Å ended with them on 1 V at 3.0 Å and 1 V at 4.3 Å, 0.16 eV higher, and with a net moment of 3.0 μB in the cell against the lowest's 1.0. The start with none chosen ended with them partly on 3 V at 3.0 Å, 0.14 eV higher. No start put a lone hole on a single anion. Other placements may be lower.", "A learned potential (PET-OMat) gave DFT its first guess, and found no other low minimum by pushing the atoms around this vacancy. Five further starting structures for DFT had a new bond or two between the vacancy's anions, or one anion moved into the empty site. Those gave no clearly lower form."]}, "run_times": {"this_property": ["The learned potential PET-OMat, relaxations of a supercell with a vacancy (79 atoms, 1 defect position): 55 s on 16 vCPUs (Intel Xeon).", "r²SCAN+U relaxation in a fixed cell, 19 runs (2×2×2 k-mesh, spin-polarised): from 68 s (80 atoms, 5 steps) to 12 min (79 atoms, 15 steps) on 16 vCPUs (AMD EPYC), summing to 91 min.", "r²SCAN+U single point (20 atoms, 32 k-points, spin-polarised): 11 s on 4 vCPUs (AMD EPYC).", "r²SCAN+U single point, 2 runs (spin-polarised): 6 s (20 atoms, 100 k-points) and 2.2 min (79 atoms, 25 k-points) on 16 vCPUs (AMD EPYC).", "Together these used 25 vCPU-hours.", "Its runs, timed or not, include those on the perfect crystal, but not any shared ones behind its element's energy."]}}